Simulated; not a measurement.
{"formula": "Pd15AlSn4", "space_group": "P4/mmm", "property": "Mössbauer parameters", "of": {"nucleus": "119Sn"}, "method": {"name": "r²SCAN", "program": "dft", "known_error": "In our tests its isomer shifts missed 27 measured ones by 0.12 mm/s on average, and its splittings were typically a quarter off, and too large for tin(II)."}, "notes": ["The parameters are for atoms at rest. Velocities are for the γ ray of 23.87 keV. The splitting has the sign of eQVzz, for the excited level's tabulated quadrupole moment Q of −132 mb (Stone, IAEA, INDC(NDS)-0833, 2021). A site's number counts its element's sites in the structure's order.", "The isomer shift is against CaSnO₃ or SnO₂, from the density at the nucleus by a straight line that is fitted to the measured shifts of 27 sites. How well it ranks similar crystals hasn't been tested.", "Spin–orbit coupling is left out, which can move the gradients at and beside Sn. In our tests it moved some heavy elements' by next to nothing, and Bi's in Bi₂Se₃ by over half."], "caution": "Some of these results are doubtful; see the notes after them.", "values": {"sites": {"Sn1": {"isomer_shift_mm_per_s": 1.72, "quadrupole_splitting_mm_per_s": -0.07, "Vzz_1e21_V_per_m2": 0.84, "asymmetry": 0, "Vzz_axis": "along c"}, "Sn2": {"isomer_shift_mm_per_s": 1.69, "quadrupole_splitting_mm_per_s": null}}, "mean_isomer_shift_mm_per_s": 1.7}, "structure": {"cell": {"a": 3.984, "c": 19.809}, "sites": [["Pd", "1a", 0, 0, 0], ["Pd", "2e", 0, 0.5, 0.5], ["Pd", "2g", 0, 0, 0.196], ["Pd", "2g", 0, 0, 0.3986], ["Pd", "4i", 0, 0.5, 0.0937], ["Pd", "4i", 0, 0.5, 0.2971], ["Al", "1c", 0.5, 0.5, 0], ["Sn", "2h", 0.5, 0.5, 0.1947], ["Sn", "2h", 0.5, 0.5, 0.3982]], "relaxed_in": "r²SCAN", "starting_structure": "a calculated one from the Alexandria database"}, "ground_state": {"method": "r²SCAN", "program": "dft", "energy_above_hull_meV_per_atom": 15, "magnetic_order": "none"}, "notes_on_the_results": {"notes": ["At Sn1, a coarser mesh of k-points changes the quadrupole splitting by 0.01 mm/s.", "At Sn2 the calculation gives a quadrupole splitting of +0.01 mm/s, from Vzz = −0.093 along c and η = 0 (a coarser mesh of k-points changes it by 0.02 mm/s), with Vzz in 10²¹ V/m². The mesh changes the quadrupole splitting by more than its size, so it isn't given as a value.", "By Löwdin's projections, Sn1's valence shell holds 1.43 s and 2.47 p electrons, of which the p orbital along the axis of Vzz holds 0.82 electrons, and the two across it 0.83 each on average; Sn2's valence shell holds 1.42 s and 2.47 p electrons, of which the p orbital along the axis of Vzz holds 0.83 electrons, and the two across it 0.82 each on average. These counts move charge from anions to cations, so they compare only between sites with like neighbours, and to about 0.03 electron. In our tests an imbalance of under 0.2 electron followed the gradient poorly. In a few test crystals an s electron was worth about +3.6 mm/s of shift, and a p electron −0.4."]}, "run_times": {"this_property": ["r²SCAN single point with electric field gradients, 2 runs (20 atoms): 19 s (324 k-points) and 52 s (576 k-points) on 16 vCPUs (Intel Xeon).", "r²SCAN single point (20 atoms, 676 k-points): 59 s on 16 vCPUs (Intel Xeon).", "Together these used 35 vCPU-minutes."]}}